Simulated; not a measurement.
{"formula": "MgSiO3", "space_group": "C2/c", "property": "infrared spectrum", "method": {"name": "r²SCAN, from the harmonic vibrations at Γ and the Born charges", "program": "dft", "known_error": "In our tests of r²SCAN on 200 measured infrared and Raman lines of 41 crystals, half of the frequencies were within 1.6% and nine in ten within 7%, soft ones worst, but no intensity was compared with a measurement."}, "notes": ["By symmetry, the optical modes are 14Ag + 16Bg, seen in Raman spectra alone; and 13Au + 14Bu, seen in infrared spectra alone.", "The lines are at their harmonic, transverse frequencies. Stability away from Γ wasn't calculated. Only some are described one by one, mostly the strongest. Intensities are areas, averaged over directions and for a mole of the formula as it's written. A relative one has the largest as 100, and is null where symmetry forbids the line. Brackets give the direction of the field that is absorbed. Only the main shares of the kinetic energy are given. A line with no motion named may still stretch bonds.", "The remaining notes are on the crystal's structure and ground state.", "A real form can lie above another if it is made at high pressure or temperature. DFT can also misrank two forms, as r²SCAN puts rutile above anatase, and hcp Co above bcc.", "The gap in r²SCAN is typically 20 to 30% too narrow, by our tests."], "caution": "Some of these results are doubtful; see the notes after them.", "structure": {"cell": {"a": 9.39, "b": 8.818, "c": 4.994, "beta": 102.46}, "sites": [["Mg", "4e", 0, 0.0958, 0.25], ["Mg", "4e", 0, 0.7286, 0.25], ["Si", "8f", 0.2017, 0.4095, 0.2853], ["O", "8f", 0.1211, 0.2655, 0.1322], ["O", "8f", 0.1217, 0.0916, 0.6408], ["O", "8f", 0.1469, 0.4419, 0.5784]], "relaxed_in": "r²SCAN", "starting_structure": "a calculated one from the Materials Project"}, "values": {"infrared_active_lines": 27, "strongest_line_cm-1": 930, "its_intensity_km_per_mol": 462, "total_intensity_km_per_mol": 3404, "highest_polar_longitudinal_frequency_cm-1": 1139, "lines": [{"frequency_cm-1": 168, "symmetry": "Ag", "relative_intensity": null, "raman_active": true, "kinetic_energy": "O 56%, Si 44%"}, {"frequency_cm-1": 314, "symmetry": "Bu (⊥ b)", "relative_intensity": 44, "raman_active": false, "kinetic_energy": "O 61%, Mg 24%"}, {"frequency_cm-1": 460, "symmetry": "Bu (⊥ b)", "relative_intensity": 53, "raman_active": false, "kinetic_energy": "O 61%, Mg 36%"}, {"frequency_cm-1": 467, "symmetry": "Au (∥ b)", "relative_intensity": 57, "raman_active": false, "kinetic_energy": "O 72%, Si 22%"}, {"frequency_cm-1": 495, "symmetry": "Bu (⊥ b)", "relative_intensity": 59, "raman_active": false, "kinetic_energy": "O 70%, Si 18%"}, {"frequency_cm-1": 843, "symmetry": "Bu (⊥ b)", "relative_intensity": 100, "raman_active": false, "kinetic_energy": "O 78%, Si 22%", "motion": "stretches Si–O"}, {"frequency_cm-1": 890, "symmetry": "Au (∥ b)", "relative_intensity": 42, "raman_active": false, "kinetic_energy": "O 74%, Si 26%", "motion": "stretches Si–O"}, {"frequency_cm-1": 930, "symmetry": "Bu (⊥ b)", "relative_intensity": 100, "raman_active": false, "kinetic_energy": "O 65%, Si 35%", "motion": "stretches Si–O"}, {"frequency_cm-1": 1050, "symmetry": "Bu (⊥ b)", "relative_intensity": 61, "raman_active": false, "kinetic_energy": "O 60%, Si 40%", "motion": "stretches Si–O"}, {"frequency_cm-1": 1072, "symmetry": "Au (∥ b)", "relative_intensity": 51, "raman_active": false, "kinetic_energy": "O 58%, Si 41%", "motion": "stretches Si–O"}], "all_absorbing_lines_cm-1": [215, 234, 244, 278, 286, 314, 329, 344, 356, 363, 379, 426, 442, 460, 467, 495, 505, 554, 572, 661, 725, 843, 890, 904, 930, 1050, 1072], "their_relative_intensities": [14, 1, 20, 11, 4, 44, 2, 16, 10, 3, 0, 6, 4, 53, 57, 59, 0, 18, 1, 25, 15, 100, 42, 19, 100, 61, 51]}, "ground_state": {"method": "r²SCAN", "program": "dft", "energy_above_hull_meV_per_atom": 9, "magnetic_order": "none"}, "notes_on_the_results": {"notes": ["The second strongest line, at 843 cm⁻¹, is 100% as strong as the strongest, so a small error could make them change places.", "The Born charges, as means over directions and each element's atoms, are 2.16 for Mg, 3.13 for Si and −1.77 for O.", "The remaining notes are on the crystal's structure and ground state.", "The crystal lies 9 meV per atom above another structure of this formula, a measured one (COD 1548551) in space group P2_1/c."]}, "run_times": {"this_property": ["r²SCAN DFPT Γ-point phonons, permittivity and Born charges with their ground state (20 atoms, 48 k-points): 2.2 min on 16 vCPUs (AMD EPYC)."]}}